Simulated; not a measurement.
{"formula": "Cs3Nd2ErS6", "space_group": "C2/m", "property": "orbital make-up of the electronic states", "method": {"name": "r²SCAN+rVV10, with Löwdin's projections of the states", "program": "our DFT code", "known_error": "In our tests on 61 crystals, our DFT code and VASP agreed within 0.05 eV on a centre and 1 point on a share nine times in ten, but another choice of orbitals often changes a share by 10 to 60% of itself, and typically moves a centre by 0.1 eV, or by 0.3 for an early metal's d and 0.7 for a metal's p."}, "notes": ["Our DFT code projects the states on free atoms' orbitals, made orthogonal by Löwdin's method, and our own script averages over energy, so counts and shares are approximate.", "A shell's centre is the mean energy of the middle 80% of its filled states, over all its element's atoms, and its marks are the means around their 10% and 90% points. Its count includes its share of the bonds, so a formally empty shell has one too.", "Energies are from the valence-band top, and states are counted down to −17 eV. A shell may have gaps between its marks, so its centre is a mean and needn't be a level. Weight in a distant band can pull a mark far out, and the centre too.", "The shares of the highest filled and the lowest empty state are means over any states that are degenerate with them. Those within 0.3 eV can differ, since a flatter band nearby can outweigh that state.", "The rest of the states lies in shells that aren't named, such as most elements' outer s, or in no orbital, as between the atoms. Most metals' empty p shells aren't projected on, so their neighbours' counts and shares take in part of that weight.", "The empty d shell of Cs isn't projected on, so the other atoms' shares take in part of that weight.", "The d shells of Nd and Er are wide enough to take in part of the neighbours' states, so their weight in the filled states can be too high.", "These states are calculated without spin–orbit coupling, which would split Cs 5p.", "The remaining notes are on the crystal's structure and ground state.", "Nd and Er are calculated as trivalent, with their 4f electrons held in the core, so those moments and levels are left out. Their PAW files are pslibrary's, regenerated with an added f projector that was set by agreement with VASP.", "The gap in r²SCAN+rVV10 is usually too narrow, but the 4f levels that are left out, above all Pr's and Tb's, can really lie inside a wide gap, and make the real one narrower still."], "values": {"filled_shells": {"Cs 5p": {"electrons_per_atom": 6.0, "centre_eV": -7.87, "lower_mark_eV": -8.4, "upper_mark_eV": -7.6}, "Nd 5d": {"electrons_per_atom": 1.8, "centre_eV": null, "lower_mark_eV": null, "upper_mark_eV": -0.9}, "Er 5d": {"electrons_per_atom": 1.8, "centre_eV": null, "lower_mark_eV": null, "upper_mark_eV": -1.0}, "S 3p": {"electrons_per_atom": 4.9, "centre_eV": -1.26, "lower_mark_eV": -2.3, "upper_mark_eV": -0.4}}, "shares_within_0.3_eV_of_the_valence_band_top_percent": {"S 3p": 94, "Nd 5d": 1, "the rest": 4}, "shares_within_0.3_eV_of_the_conduction_band_bottom_percent": {"Nd 5d": 48, "Er 5d": 15, "S 3p": 7, "the rest": 31}, "shares_of_the_highest_filled_state_percent": {"S 3p": 98, "the rest": 2}, "shares_of_the_lowest_empty_state_percent": {"Nd 5d": 47, "Er 5d": 15, "S 3p": 5, "the rest": 32}}, "structure": {"cell": {"a": 7.176, "b": 12.43, "c": 8.391, "beta": 106.56}, "sites": [["Cs", "2a", 0, 0, 0], ["Cs", "4g", 0, 0.3313, 0], ["Nd", "4h", 0, 0.1665, 0.5], ["Er", "2d", 0, 0.5, 0.5], ["S", "4i", 0.2402, 0, 0.6866], ["S", "8j", 0.223, 0.339, 0.6857]], "relaxed_in": "r²SCAN+rVV10", "starting_structure": "a calculated one from the Alexandria database"}, "ground_state": {"method": "r²SCAN+rVV10", "program": "our DFT code", "energy_above_hull_meV_per_atom": 8, "magnetic_order_without_4f_moments": "none"}, "notes_on_the_results": {"notes": ["Part of Nd 5d lies far down, among the s bands, which pull its lower mark down to −10.8 eV, and can pull its centre too, which comes out at −2.54 eV, so neither is given as a value.", "Part of Er 5d lies far down, among the s bands, which pull its lower mark down to −11.0 eV, and can pull its centre too, which comes out at −2.73 eV, so neither is given as a value.", "The highest energy at which Cs 5p holds most of the states is −7.43 eV, and the next band begins 4.55 eV above that."]}, "run_times": {"this_property": ["Our DFT code, r²SCAN+rVV10 single point with density of states (12 atoms, 48 k-points, 567-point k-mesh for the density of states): 35 s on 16 vCPUs (Intel Xeon)."]}}